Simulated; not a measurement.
{"formula": "LiMg2InSe4", "space_group": "Pmn2_1", "property": "point defect", "of": {"defect": "In on Mg's site"}, "method": {"name": "HSE06 supercell at one k-point, with the atoms held where r²SCAN+rVV10 left them after a search in PBEsol, and corrected for its size", "program": "VASP 6.6.1, with our DFT code for the band gap and the permittivities, and pydefect 0.10.1 for the correction"}, "notes": ["Charges from +1 to −1 were calculated, in a supercell of 48 atoms whose images lie 9.9 Å apart. There, at one mean-value k-point, away from Γ, VASP relaxed ten defect structures with PBEsol, and then, with r²SCAN+rVV10, the best at each charge that the defect held. A relaxation stops, often at its first step in the second functional, once it is predicted to gain under 4 meV more in the first or 8 meV in the second, and that gain is counted. One that runs out of steps may have up to 50 meV left. The size correction (after Kumagai and Oba) uses a static permittivity of 7.0 to 7.6 by axis.", "Only the nearest neighbours are listed, so longer bonds may be left out.", "The remaining notes are on the crystal's structure and ground state.", "The gap in r²SCAN+rVV10 is typically 20 to 30% too narrow, by our tests."], "caution": "Some of these results are doubtful; see the notes after them.", "structure": {"cell": {"a": 8.431, "b": 7.248, "c": 6.813}, "sites": [["Li", "2a", 0, 0.1624, 0], ["Mg", "4b", 0.2486, 0.3324, 0.4988], ["In", "2a", 0, 0.8309, 0.4977], ["Se", "2a", 0, 0.1668, 0.6269], ["Se", "2a", 0, 0.8313, 0.1171], ["Se", "4b", 0.246, 0.3326, 0.1211]], "relaxed_in": "r²SCAN+rVV10", "starting_structure": "a calculated one from the Alexandria database"}, "values": {"host_band_gap_eV": 3.11, "stable_charges": null, "transition_levels": [{"charges": "+1/-1", "above_valence_band_eV": null, "below_conduction_band_eV": null}]}, "ground_state": {"method": "r²SCAN+rVV10", "program": "our DFT code", "energy_above_hull_meV_per_atom": 13, "magnetic_order": "none"}, "notes_on_the_results": {"notes": ["VASP then ran HSE06 on four of the defect's structures and on the perfect cell, with the atoms held. Those are the states that were stable in r²SCAN or might become so, and the hybrid hasn't tested any other charge. The valence-band top is the perfect cell's highest level, moved by r²SCAN's step from its k-point to the true top, and the gap of 3.1 eV is HSE06's by our DFT code.", "As the Fermi level rises through the gap, the defect's charge seems to go from +1 to −1. (+1/−1) isn't settled: at a charge of 0, the study in r²SCAN, with self-interaction taken out, traps its electron, and the hybrid binds it less than that study does, and by under 0.6 eV if at all, on a structure from that study. Whatever that state's energy, the charges +1 and −1 cross 2.85 eV above the valence-band top and 0.26 eV below the conduction-band bottom, so the donor level is at least that deep. The charge of −1 may not be stable at all, since the state at a charge of 0 may lie lower.", "Counting from the valence-band top, the study from r²SCAN+rVV10's energies, in the same gap, has (+1/0) at 2.46 eV; (0/−1) unsettled at 3.08 eV. That study's energy at a charge of 0 isn't plain r²SCAN's, whose self-interaction tends to spread a carrier. The trapped electron's energy is taken from its orbital, as calculated in the same structure without that carrier. Not all of that study's levels are settled.", "At a charge of +1, it has 4 Se at 2.61 Å, where Mg had 4 Se at 2.57 Å. At a charge of −1, it has 4 Se at 2.84 to 3.09 Å, 1 Mg at 3.24 Å and 1 In at 3.45 Å, where Mg had 4 Se at 2.57 Å, and lies 1.0 Å off the site.", "With self-interaction taken out, the study in r²SCAN traps an electron 0.64 eV from the conduction-band bottom, at a charge of 0. Methods can differ by half an eV or more on such a carrier, even on one structure.", "These further numbers aren't settled. A state at a charge of 0 isn't counted, since a carrier is bound less than in r²SCAN with its self-interaction taken out. If it is counted, then by HSE06's own states, at +1, 0 and −1, the metastable (+1/0) lies 0.25 eV below the conduction-band bottom.", "HSE06 often makes so wide a gap too narrow, by a few tenths of an eV or, in the widest, by over 2 eV, so levels may lie further from one edge or both than is given, and one just inside the true gap may be missed."], "on_the_method": {"known_error": "This sort of defect wasn't checked systematically, but donors' levels deeper than 0.1 eV were 0.3 eV from measured ones on average, and anion vacancies' 0.5 eV."}}, "run_times": {"this_property": ["Our DFT code, r²SCAN single point, 2 runs (16 atoms): 16 s (24 k-points) and 33 s (96 k-points) on 4 vCPUs (Intel Xeon).", "Our DFT code, r²SCAN single point with band energies (16 atoms, 24 k-points, bands at 54 k-points): 28 s on 16 vCPUs (Intel Xeon).", "Our DFT code, r²SCAN single point with band energies, 2 runs (16 atoms, bands at 4 k-points): 20 s (24 k-points) and 26 s (54 k-points) on 4 vCPUs (Intel Xeon).", "Our DFT code, HSE06 single point with band energies (16 atoms, 36 k-points, bands at 2 k-points): 3.5 min on 16 vCPUs (Intel Xeon).", "Our DFT code, r²SCAN DFPT Γ-point phonons, permittivity and Born charges with their ground state (16 atoms, 36 k-points, further k-points of its own for the field's response): 2.1 min on 16 vCPUs (Intel Xeon).", "pydefect, finite-size charge corrections, 19 runs: 2 to 4 s each on 4 vCPUs, summing to 53 s.", "Its runs, timed or not, include those on the perfect crystal, and the semilocal search for the defect's structures."]}}